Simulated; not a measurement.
{"formula": "Mg2B2O5", "space_group": "P-1", "property": "electronic permittivity and Born charges", "method": {"name": "HSE06 perturbation theory, with the ions held, on the structure from r²SCAN", "program": "dft", "known_error": "In our tests of HSE06 on 19 crystals without moments, the electronic permittivity was typically 2% from the measured one, and at worst 35% too low."}, "notes": ["The indices and the reflectance, at normal incidence, hold well below the gap and above the vibrations, and the polarisability is by Clausius and Mossotti's relation. A single permittivity is a mean over directions, and the single index and the reflectance follow from the mean electronic permittivity. The principal indices are listed lowest first, and the birefringence is their spread.", "Tensors have x along a and y in the plane of a and b, and a Born tensor is that of the atom at its site's listed position, with a row for each direction of the field. An element's sites are numbered in the structure's order.", "The structure's stability wasn't tested in HSE06.", "The remaining notes are on the crystal's structure and ground state.", "The gap in r²SCAN is typically 20 to 30% too narrow, by our tests."], "values": {"electronic_permittivity": 2.64, "refractive_index": 1.62, "principal_refractive_indices": [1.574, 1.645, 1.653], "birefringence": 0.079, "reflectance_below_the_gap": 0.057, "electronic_polarisability_Å3_per_formula_unit": 7.2, "electronic_permittivity_tensor": [[2.52, -0.07, 0.06], [-0.07, 2.7, 0.03], [0.06, 0.03, 2.69]], "born_charges_e": [{"site": "Mg1", "mean": 2.12, "tensor": [[2.1, 0.03, -0.01], [0.03, 2.14, 0.19], [0, 0.12, 2.12]]}, {"site": "Mg2", "mean": 2.18, "tensor": [[2.08, -0.02, 0], [-0.01, 2.2, 0.03], [-0.02, 0.02, 2.24]]}, {"site": "B1", "mean": 2.15, "tensor": [[1.54, -0.41, 0.57], [-0.49, 2.59, 0.13], [0.5, 0.42, 2.33]]}, {"site": "B2", "mean": 2.12, "tensor": [[1.18, -0.53, 0.22], [-0.46, 2.45, 0.11], [0.27, -0.14, 2.73]]}, {"site": "O1", "mean": -1.7, "tensor": [[-1.35, 0.46, -0.53], [0.45, -2.01, 0.56], [-0.52, 0.52, -1.74]]}, {"site": "O2", "mean": -1.72, "tensor": [[-1.36, -0.05, -0.15], [0, -1.73, -0.44], [-0.11, -0.54, -2.07]]}, {"site": "O3", "mean": -1.72, "tensor": [[-1.35, 0.17, 0.08], [0.12, -2.02, -0.48], [0.06, -0.36, -1.79]]}, {"site": "O4", "mean": -1.68, "tensor": [[-1.39, 0.06, -0.17], [0.06, -1.21, -0.02], [-0.15, 0.03, -2.43]]}, {"site": "O5", "mean": -1.75, "tensor": [[-1.45, 0.29, 0], [0.31, -2.41, -0.08], [-0.01, -0.08, -1.39]]}]}, "measured": ["Measured on Mg2B2O5 (suanite, P21/c): refractive index 1.639 (at 589 nm, biaxial crystal)."], "structure": {"cell": {"a": 3.111, "b": 6.161, "c": 9.203, "alpha": 104.43, "beta": 90.28, "gamma": 92.09}, "sites": [["Mg", "2i", 0.2314, 0.2098, 0.3543], ["Mg", "2i", 0.2655, 0.6271, 0.8973], ["B", "2i", 0.1642, 0.1205, 0.8308], ["B", "2i", 0.1996, 0.6817, 0.3569], ["O", "2i", 0.0631, 0.8618, 0.3001], ["O", "2i", 0.2356, 0.3042, 0.9466], ["O", "2i", 0.2419, 0.4776, 0.2583], ["O", "2i", 0.2706, 0.7248, 0.5053], ["O", "2i", 0.277, 0.9069, 0.8197]], "relaxed_in": "r²SCAN", "starting_structure": "a measured one from the Crystallography Open Database"}, "ground_state": {"method": "r²SCAN", "program": "dft", "energy_above_hull_meV_per_atom": 0, "magnetic_order": "none"}, "run_times": {"this_property": ["HSE06 single point (18 atoms, 16 k-points): 19 s on 16 vCPUs (AMD EPYC).", "HSE06 DFPT permittivity and Born charges with their ground state (18 atoms, 16 k-points): 1.9 min on 16 vCPUs (Intel Xeon).", "Together these used 35 vCPU-minutes."]}}